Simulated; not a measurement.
{"material": "LaGe on GaN(10-10)", "family": "contacts to nitride semiconductors", "design": {"semiconductor": "GaN", "face": "(10-10)", "contact": "LaGe"}, "name": "LaGe on GaN(10-10)", "semiconductor": "GaN", "semiconductor_face": "(10-10)", "contact": "LaGe", "contact_structure": "relaxed from COD 7222537", "contact_space_group": "Cmcm", "spin": "none, so any magnetic order is left out", "terminating_element": null, "segregated_element": null, "method": "Periodic cells of alternating semiconductor and contact, each with two interfaces and its own orientation of the contact, which takes the strain. The learned potential PET-MAD chose each cell's endings and arrangement. Our DFT code then relaxed all but the semiconductor's middle in r²SCAN (PAW, 480 eV). A barrier joins r²SCAN's Fermi level to the bulk's HSE06 band edges through the electrostatic potential in that middle, with spin–orbit coupling in the valence edge. It and the interface energy are means of the cell's two interfaces. The interface energy is against the bulk semiconductor and the strained contact, whose strain energy is the learned potential's, at the chemical potentials given, which are in the middle of any range that is left free, and against the pure element for any added atoms. That with no reservoir has each cell at the potentials that favour it least, of those that the two crystals allow. A relaxation has settled once its forces are under 0.12 eV/Å and the next step promises under 0.03 eV, or once they are under 0.35 eV/Å and two steps have gained under 0.03 eV.", "check_against_measurements": {"summary": "This method failed its comparison with measurements on such contacts. Against published electron barriers of 13 contacts on GaN and AlN, it was 1.16 eV off (root mean square), though studies of n-type and p-type layers differ by more than that among themselves. Within one study, the difference between two contacts was 1.00 eV off, which is worse than the 0.42 eV of predicting none. AlGaN₂, BN, most compounds and interface energies are unchecked. That comparison came before the search was made to favour stoichiometric faces, and a rerun of most of its cases was still worse than predicting none. The calculated gaps of GaN and AlN are 3.15 and 5.61 eV, against a measured 3.43 (Liu et al., MRS Proceedings) and 6.02 (Physical Review B 82, 075208, 2010). So these values are this method's, and aren't known to be a real contact's.", "properties": {}}, "notes": ["with one cell, the barrier is that of the arrangement found, and another search could give a different one", "every interface is clean and at 0 K; the search lets the outer 3 to 4 Å of each crystal mix, which for a reactive metal can take up most or all of the contact, as that may be only 11 Å thick", "the search is short and can miss the lowest arrangement, and the barriers have no image lowering or band bending", "the k-mesh is shifted to leave out the zone's centre, so states at a band's very edge aren't sampled; a negative barrier means that the Fermi level lies in the band, and its size is rough", "VASP supplied the band edges' small steps from the k-mesh to the true extrema, and the spin–orbit shift", "in choosing the cells, any more or less N than a stoichiometric face has was priced at whichever end of the semiconductor's range of chemical potentials favours it least"], "electron_barrier_eV": 1.01, "hole_barrier_eV": 2.14, "hse06_band_gap_eV": 3.15, "interface_energy_J_per_m2": 0.78, "interface_energy_with_no_reservoir_J_per_m2": 0.78, "values_are": "means over the cells", "cells_without_a_result": 0, "barrier_standard_error_eV": 0.27, "barrier_standard_error_is": "from the 0.27 eV by which such a contact's cells usually scatter", "chemical_potentials_against_the_elements_eV": {"Ga": -0.65, "N": -0.65, "La": -0.95, "Ge": -0.95}, "cells": [{"contact_face": "(130)", "contact_strains_percent": [6.4, -5.9], "area_angstrom2": 66.2, "formula": "Ga64Ge16La16N64", "electron_barrier_eV": 1.01, "hole_barrier_eV": 2.14, "interface_energy_J_per_m2": 0.78, "k_mesh": [4, 4, 1], "largest_force_eV_per_angstrom": 0.109, "relaxation_settled": true, "thickest_mixed_layer_angstrom": 0.0, "contact_atoms": 32, "contact_atoms_over_3.6_angstrom_from_the_semiconductors": 18, "structure_from_the_learned_potential": {"lattice_angstrom": [[6.377, 0.0, 0.0], [0.0, 10.388, 0.0], [3.196, -4.102, 34.842]], "species": ["Ge", "Ge", "La", "La", "Ge", "Ge", "La", "Ge", "Ge", "La", "La", "N", "N", "Ga", "Ga", "Ga", "Ga", "N", "N", "N", "N", "Ga", "Ga", "N", "N", "Ga", "Ga", "Ga", "Ga", "Ga", "N", "N", "Ga", "N", "N", "N", "N", "N", "N", "Ga", "Ga", "Ga", "Ga", "Ga", "N", "Ga", "N", "Ga", "N", "Ga", "N", "Ga", "N", "Ga", "N", "Ga", "N", "Ga", "N", "Ga", "N", "Ga", "N", "Ga", "N", "Ga", "N", "Ga", "N", "Ga", "N", "Ga", "N", "Ga", "N", "Ga", "N", "Ga", "N", "Ga", "N", "Ga", "N", "Ga", "N", "Ga", "N", "Ga", "N", "Ga", "N", "Ga", "N", "Ga", "N", "Ga", "N", "Ga", "N", "Ga", "N", "Ga", "N", "Ga", "N", "Ga", "N", "Ga", "Ga", "Ga", "Ga", "N", "N", "N", "N", "N", "Ga", "N", "N", "Ga", "N", "Ga", "Ga", "Ga", "Ga", "N", "Ga", "Ga", "N", "N", "N", "N", "N", "Ga", "Ga", "Ga", "Ga", "N", "N", "La", "La", "Ge", "Ge", "La", "Ge", "Ge", "La", "Ge", "La", "Ge", "La", "La", "Ge", "Ge", "La", "La", "Ge", "Ge", "La", "La"], "cartesian_positions_angstrom": [[4.433, 8.08, -15.324], [1.931, 8.076, -15.326], [3.18, 0.546, -15.23], [-0.007, 2.651, -13.647], [1.241, 5.457, -12.771], [5.131, 5.456, -12.771], [6.372, 8.541, -12.585], [4.459, 0.468, -12.615], [1.909, 0.467, -12.614], [3.186, 7.811, -12.142], [3.184, 3.174, -11.84], [4.776, 8.398, -10.216], [1.599, 8.397, -10.214], [4.824, 5.184, -10.141], [1.55, 5.187, -10.139], [1.608, 10.378, -10.15], [4.768, 10.379, -10.151], [1.648, 3.242, -10.029], [4.726, 3.24, -10.029], [3.187, 5.854, -9.278], [6.376, 0.626, -9.251], [6.376, 2.589, -9.243], [6.376, 7.793, -9.241], [6.375, 5.835, -9.218], [3.188, 0.618, -9.182], [3.188, 7.811, -9.148], [3.188, 2.566, -9.0], [6.377, 10.388, -7.38], [3.188, 5.202, -7.365], [6.376, 5.171, -7.36], [6.376, 8.429, -7.399], [6.376, 3.218, -7.367], [3.188, 10.375, -7.326], [3.188, 8.424, -7.344], [3.188, 3.252, -7.25], [4.785, 5.835, -6.459], [1.591, 5.835, -6.459], [4.789, 0.636, -6.445], [1.587, 0.636, -6.445], [1.577, 7.789, -6.44], [4.8, 7.789, -6.439], [4.807, 2.594, -6.405], [1.57, 2.594, -6.404], [4.786, -0.001, -4.593], [4.784, 8.43, -4.609], [4.783, 5.198, -4.598], [4.787, 3.242, -4.587], [1.592, -0.001, -4.593], [1.592, 8.43, -4.609], [1.595, 5.198, -4.598], [1.589, 3.242, -4.587], [3.188, 7.792, -3.682], [3.188, 5.836, -3.682], [3.188, 2.599, -3.682], [3.188, 0.642, -3.682], [6.377, 7.792, -3.682], [6.377, 5.836, -3.682], [6.377, 2.599, -3.682], [6.377, 0.642, -3.682], [6.377, 0.002, -1.841], [6.377, 8.433, -1.841], [6.377, 5.196, -1.841], [6.377, 3.239, -1.841], [3.188, 0.002, -1.841], [3.188, 8.433, -1.841], [3.188, 5.196, -1.841], [3.188, 3.239, -1.841], [4.783, 7.792, -0.92], [4.783, 5.836, -0.92], [4.783, 2.599, -0.92], [4.783, 0.642, -0.92], [1.594, 7.792, -0.92], [1.594, 5.836, -0.92], [1.594, 2.599, -0.92], [1.594, 0.642, -0.92], [1.594, 0.002, 0.92], [1.594, 8.433, 0.92], [1.594, 5.196, 0.92], [1.594, 3.239, 0.92], [4.783, 0.002, 0.92], [4.783, 8.433, 0.92], [4.783, 5.196, 0.92], [4.783, 3.239, 0.92], [6.377, 7.792, 1.841], [6.377, 5.836, 1.841], [6.377, 2.599, 1.841], [6.377, 0.642, 1.841], [3.188, 7.792, 1.841], [3.188, 5.836, 1.841], [3.188, 2.599, 1.841], [3.188, 0.642, 1.841], [3.188, 0.002, 3.682], [3.188, 8.433, 3.682], [3.188, 5.196, 3.682], [3.188, 3.239, 3.682], [6.377, 0.002, 3.682], [6.377, 8.433, 3.682], [6.377, 5.196, 3.682], [6.377, 3.239, 3.682], [1.595, 7.79, 4.6], [1.593, 5.835, 4.616], [1.592, 2.605, 4.594], [1.588, 0.647, 4.578], [4.782, 7.79, 4.6], [4.783, 5.835, 4.616], [4.786, 2.605, 4.594], [4.788, 0.647, 4.578], [1.566, 10.388, 6.39], [4.812, 10.388, 6.39], [1.587, 5.199, 6.451], [4.792, 5.199, 6.45], [1.584, 3.248, 6.445], [4.794, 3.248, 6.445], [1.596, 8.427, 6.462], [4.782, 8.427, 6.462], [3.188, 0.664, 7.206], [3.19, 2.619, 7.328], [6.377, 0.636, 7.345], [3.189, 5.834, 7.386], [6.378, 2.594, 7.37], [0.0, 5.836, 7.406], [3.19, 7.779, 7.378], [0.001, 7.792, 7.376], [3.19, 10.383, 8.949], [3.19, 5.187, 9.202], [3.19, 3.247, 9.184], [6.377, 10.396, 9.214], [0.001, 5.209, 9.244], [6.378, 3.245, 9.255], [6.377, 8.432, 9.235], [3.19, 8.432, 9.283], [1.653, 0.619, 9.993], [4.725, 0.619, 9.994], [1.61, 2.566, 10.12], [4.772, 2.565, 10.121], [1.553, 7.814, 10.19], [4.827, 7.812, 10.192], [1.6, 5.836, 10.249], [4.78, 5.834, 10.251], [3.188, 0.179, 11.784], [3.185, 5.92, 12.207], [1.923, 2.948, 12.596], [4.453, 2.947, 12.598], [6.374, 5.238, 12.537], [5.137, 8.347, 12.788], [1.242, 8.346, 12.788], [6.38, 0.735, 13.638], [4.442, 5.673, 15.341], [3.187, 2.806, 15.22], [1.938, 5.674, 15.343], [3.187, 8.774, 15.275], [6.378, 7.952, 15.862], [1.284, 0.632, 16.538], [5.093, 0.63, 16.538], [6.378, 3.656, 16.735], [3.189, 5.995, 18.119], [4.477, 9.021, 18.3], [1.904, 9.021, 18.301], [3.187, 1.694, 18.977], [6.378, 0.888, 19.58]]}, "structure_relaxed_in_r2scan": {"lattice_angstrom": [[6.377, 0.0, 0.0], [0.0, 10.388, 0.0], [3.191, -4.581, 35.032]], "species": ["Ge", "Ge", "La", "La", "Ge", "Ge", "La", "Ge", "Ge", "La", "La", "N", "N", "Ga", "Ga", "Ga", "Ga", "N", "N", "N", "N", "Ga", "Ga", "N", "N", "Ga", "Ga", "Ga", "Ga", "Ga", "N", "N", "Ga", "N", "N", "N", "N", "N", "N", "Ga", "Ga", "Ga", "Ga", "Ga", "N", "Ga", "N", "Ga", "N", "Ga", "N", "Ga", "N", "Ga", "N", "Ga", "N", "Ga", "N", "Ga", "N", "Ga", "N", "Ga", "N", "Ga", "N", "Ga", "N", "Ga", "N", "Ga", "N", "Ga", "N", "Ga", "N", "Ga", "N", "Ga", "N", "Ga", "N", "Ga", "N", "Ga", "N", "Ga", "N", "Ga", "N", "Ga", "N", "Ga", "N", "Ga", "N", "Ga", "N", "Ga", "N", "Ga", "N", "Ga", "N", "Ga", "N", "Ga", "Ga", "Ga", "Ga", "N", "N", "N", "N", "N", "Ga", "N", "N", "Ga", "N", "Ga", "Ga", "Ga", "Ga", "N", "Ga", "Ga", "N", "N", "N", "N", "N", "Ga", "Ga", "Ga", "Ga", "N", "N", "La", "La", "Ge", "Ge", "La", "Ge", "Ge", "La", "Ge", "La", "Ge", "La", "La", "Ge", "Ge", "La", "La", "Ge", "Ge", "La", "La"], "cartesian_positions_angstrom": [[4.44, 8.173, -15.375], [1.932, 8.174, -15.375], [3.186, 0.624, -15.253], [-0.002, 2.677, -13.643], [1.266, 5.463, -12.783], [5.108, 5.464, -12.783], [6.375, 8.518, -12.612], [4.472, 0.457, -12.595], [1.902, 0.457, -12.595], [3.187, 7.834, -12.26], [3.187, 3.145, -11.863], [4.776, 8.41, -10.205], [1.6, 8.41, -10.205], [4.816, 5.191, -10.156], [1.56, 5.191, -10.156], [1.614, 10.39, -10.144], [4.761, 10.39, -10.144], [1.653, 3.241, -10.014], [4.723, 3.241, -10.014], [3.188, 5.863, -9.244], [6.376, 0.637, -9.23], [6.376, 2.6, -9.251], [6.376, 7.798, -9.258], [6.376, 5.842, -9.219], [3.188, 0.624, -9.149], [3.188, 7.817, -9.18], [3.188, 2.573, -9.007], [6.376, 10.391, -7.382], [3.188, 5.208, -7.376], [6.376, 5.176, -7.376], [6.376, 8.432, -7.39], [6.376, 3.226, -7.354], [3.188, 10.375, -7.326], [3.188, 8.427, -7.345], [3.188, 3.26, -7.241], [4.787, 5.837, -6.452], [1.589, 5.837, -6.452], [4.791, 0.64, -6.434], [1.585, 0.64, -6.434], [1.58, 7.79, -6.45], [4.796, 7.79, -6.45], [4.805, 2.598, -6.41], [1.571, 2.598, -6.41], [4.786, -0.002, -4.599], [4.784, 8.43, -4.604], [4.783, 5.198, -4.606], [4.788, 3.244, -4.578], [1.591, -0.002, -4.599], [1.592, 8.43, -4.604], [1.594, 5.198, -4.606], [1.589, 3.244, -4.578], [3.188, 7.792, -3.682], [3.188, 5.836, -3.682], [3.188, 2.599, -3.682], [3.188, 0.642, -3.682], [6.377, 7.792, -3.682], [6.377, 5.836, -3.682], [6.377, 2.599, -3.682], [6.377, 0.642, -3.682], [6.377, 0.002, -1.841], [6.377, 8.433, -1.841], [6.377, 5.196, -1.841], [6.377, 3.239, -1.841], [3.188, 0.002, -1.841], [3.188, 8.433, -1.841], [3.188, 5.196, -1.841], [3.188, 3.239, -1.841], [4.783, 7.792, -0.92], [4.783, 5.836, -0.92], [4.783, 2.599, -0.92], [4.783, 0.642, -0.92], [1.594, 7.792, -0.92], [1.594, 5.836, -0.92], [1.594, 2.599, -0.92], [1.594, 0.642, -0.92], [1.594, 0.002, 0.92], [1.594, 8.433, 0.92], [1.594, 5.196, 0.92], [1.594, 3.239, 0.92], [4.783, 0.002, 0.92], [4.783, 8.433, 0.92], [4.783, 5.196, 0.92], [4.783, 3.239, 0.92], [6.377, 7.792, 1.841], [6.377, 5.836, 1.841], [6.377, 2.599, 1.841], [6.377, 0.642, 1.841], [3.188, 7.792, 1.841], [3.188, 5.836, 1.841], [3.188, 2.599, 1.841], [3.188, 0.642, 1.841], [3.188, 0.002, 3.682], [3.188, 8.433, 3.682], [3.188, 5.196, 3.682], [3.188, 3.239, 3.682], [6.377, 0.002, 3.682], [6.377, 8.433, 3.682], [6.377, 5.196, 3.682], [6.377, 3.239, 3.682], [1.594, 7.792, 4.608], [1.594, 5.839, 4.61], [1.591, 2.606, 4.599], [1.588, 0.65, 4.568], [4.782, 7.792, 4.608], [4.783, 5.839, 4.61], [4.786, 2.606, 4.599], [4.789, 0.65, 4.568], [1.567, 10.4, 6.396], [4.81, 10.4, 6.396], [1.589, 5.21, 6.462], [4.788, 5.21, 6.462], [1.582, 3.26, 6.43], [4.795, 3.259, 6.43], [1.594, 8.44, 6.453], [4.783, 8.44, 6.453], [3.188, 0.683, 7.195], [3.188, 2.637, 7.327], [6.377, 0.652, 7.331], [3.188, 5.849, 7.387], [6.377, 2.607, 7.37], [0.0, 5.852, 7.398], [3.188, 7.79, 7.38], [0.0, 7.805, 7.387], [3.188, 10.4, 8.951], [3.188, 5.22, 9.244], [3.188, 3.283, 9.149], [6.377, 10.412, 9.221], [0.0, 5.24, 9.26], [6.377, 3.272, 9.222], [6.377, 8.451, 9.23], [3.188, 8.455, 9.24], [1.655, 0.647, 9.964], [4.722, 0.647, 9.963], [1.611, 2.59, 10.101], [4.766, 2.59, 10.101], [1.563, 7.845, 10.204], [4.814, 7.846, 10.204], [1.597, 5.869, 10.248], [4.78, 5.869, 10.248], [3.189, 0.251, 11.8], [3.189, 6.006, 12.354], [1.914, 3.013, 12.546], [4.463, 3.013, 12.546], [6.377, 5.321, 12.54], [5.119, 8.42, 12.809], [1.258, 8.42, 12.809], [6.378, 0.807, 13.645], [4.447, 5.652, 15.394], [3.189, 2.812, 15.22], [1.931, 5.652, 15.394], [3.189, 8.803, 15.516], [6.377, 7.904, 15.965], [1.26, 0.715, 16.468], [5.118, 0.715, 16.467], [6.377, 3.574, 16.823], [3.189, 5.694, 18.222], [4.451, 8.56, 18.576], [1.926, 8.56, 18.575], [3.189, 1.352, 19.064], [6.377, 0.479, 19.542]]}}], "run_times": ["structure search with the learned potential PET-MAD (160 atoms): 802 s on 16 vCPUs (AMD EPYC).", "r²SCAN relaxation in our DFT code (160 atoms): 274 s on 16 vCPUs (AMD EPYC).", "r²SCAN single point in our DFT code (160 atoms): 1,385 s on 16 vCPUs (Intel Xeon)."]}